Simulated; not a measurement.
{"formula": "K4UTa3O12", "space_group": "Im-3m", "property": "relaxed structure and formation energy", "method": {"name": "r²SCAN+U (U = 1 eV on uranium)", "program": "dft", "known_error": "On oxides and halides of Ce and uranium in our tests, it missed measured formation enthalpies by 0.04 eV per atom on average."}, "notes": ["A learned potential took the relaxation's first steps, and DFT finished it. No distortion of lower symmetry was looked for, except any that an order of spins or orbitals brings, so the crystal may be unstable against one.", "The values with spin–orbit coupling rest on a further run, with no atom moved and the spins started along c. All the others leave it out.", "The hull is built from a list of measured and predicted phases of these elements, in the same method. Most of those were relaxed by a learned potential and then loosely by DFT, which in a few left the potential's cell as it was.", "The energies of the metals with a U, and of O₂, F₂ and Cl₂, each have a shift that is fitted to measured formation enthalpies.", "A label such as O1 counts that element's sites, in the structure's order.", "The formation energy is relative to bcc K, uranium's fitted energy, bcc Ta and O₂'s fitted energy.", "Our list of phases has no other structure of this formula, so none was compared.", "The moments on uranium are the spins alone, without the orbital moment, which opposes the spin and is usually as large or larger. The real moments on uranium, and their order, may be quite different, or they may vanish.", "Uranium has no stable isotope, so this crystal is radioactive.", "The formation energy isn't corrected for spin–orbit coupling.", "In our tests on UO₂, CeO₂ and CeF₃, the gap in r²SCAN+U was about 1 to 3 eV too narrow (against the measured gaps in Chen and Kaltsoyannis, J. Phys. Chem. C 126, 11426, 2022; Lukens et al., Chemical Science, 2023; and Itoh et al., Journal of Luminescence, 2009).", "With spin–orbit coupling a gap in r²SCAN+U is usually too narrow, so it needn't be nearer the real one than the gap without.", "r²SCAN+U can choose the wrong magnetic order, or give one to a crystal that really has none."], "caution": "Some of these results are doubtful; see the notes after them.", "structure": {"cell": {"a": 8.146}, "sites": [["K", "8c", 0.25, 0.25, 0.25], ["U", "2a", 0, 0, 0], ["Ta", "6b", 0, 0.5, 0.5], ["O", "12d", 0.25, 0, 0.5], ["O", "12e", 0.2605, 0, 0]], "relaxed_in": "r²SCAN+U (U = 1 eV on uranium)", "before_relaxation": {"source": "a calculated one from the Alexandria database", "space_group": "Im-3m", "cell": {"a": 8.217}, "sites": [["K", "8c", 0.25, 0.25, 0.25], ["U", "2a", 0, 0, 0], ["Ta", "6b", 0, 0.5, 0.5], ["O", "12d", 0.25, 0, 0.5], ["O", "12e", 0.2597, 0, 0]]}}, "values": {"formation_energy_eV_per_atom": -3.028, "energy_above_hull_meV_per_atom": 29, "band_gap_eV": 2.28, "density_g_per_cm3": 6.94, "volume_Å3_per_atom": 13.51, "magnetic_order": "antiferromagnetic", "kind_of_order_is_decided_in_this_method": true, "net_moment_μB_per_formula_unit": 0.0, "band_gap_with_spin_orbit_eV": 1.99, "dimensions_of_bonding": 3, "is_polar": false, "nearest_neighbours_Å": {"Ta–O": 1.95, "U–O": 2.12, "K–O": 2.88}, "neighbours": {"K": "12 O at 2.88 Å [KO₁₂ cuboctahedron]", "U": "6 O at 2.12 Å [UO₆ octahedron]", "Ta": "6 O (2 at 1.95 and 4 at 2.04 Å) [TaO₆ octahedron]", "O1": "2 Ta at 2.04 Å (180° apart) and 4 K at 2.88 Å", "O2": "1 Ta at 1.95 Å, 1 U at 2.12 Å and 4 K at 2.88 Å"}, "shortest_distances_of_other_pairs_Å": {"K–U": 3.53, "K–Ta": 3.53}, "lowest_mixture_of_other_formulas": [{"formula": "KTaO3", "space_group": "Pm-3m", "share_of_atoms": 0.75, "formation_energy_eV_per_atom": -3.017, "structure_is_from": "the Materials Project"}, {"formula": "KUO3", "space_group": "Pm-3m", "share_of_atoms": 0.25, "formation_energy_eV_per_atom": -3.177, "structure_is_from": "the Materials Project"}], "energy_above_that_mixture_meV_per_atom": 29}, "notes_on_the_results": {"notes": ["Through its 6 O, U shares corners with 6 Ta. Through its 6 O, Ta shares corners with 2 U and 4 Ta (Ta–O–Ta 180°). That count leaves out K.", "The spins lie 7.1 Å or more apart and hardly couple, so they would be paramagnetic at all but the lowest temperatures.", "Occupations of the f shells' natural orbitals, out of 1 for each spin, with U = 1 eV on uranium: U, majority 1.00, 0.22 × 3, 0.08 × 3 and minority 0.17 × 3, 0.08 × 3, 0.00. These 5f orbitals are found without spin–orbit coupling, which would mix them, so the real states are combinations of them.", "The electrons with a U may settle in several states, and this is the lowest that a search found in this cell.", "Whether the band gap is direct is left open, since the calculated cell, of 40 atoms, is nearly 8 copies of a smaller one, whose bands it folds together.", "Its band edges weren't searched for again with spin–orbit coupling, so its gap with that may be too wide."]}, "run_times": {"relaxation_and_ground_state": ["The learned potential PET-OMat, first guess at the structure, which DFT may not use (20 atoms): 10 s on 4 vCPUs (Intel Xeon).", "r²SCAN+U single point, 9 runs: from 15 s (20 atoms, 32 k-points, light settings) to 61 s (20 atoms, 6×6×6 k-mesh, spin-polarised) on 4 vCPUs (Intel Xeon), summing to 6.1 min.", "r²SCAN+U single point (40 atoms, 108 k-points, spin-polarised): 24 s on 16 vCPUs (AMD EPYC).", "r²SCAN+U search for the lowest filling of the orbitals, 2 runs (spin-polarised, light settings): 22 s (40 atoms, 4 k-points) and 88 s (20 atoms, 2×2×2 k-mesh) on 4 vCPUs (Intel Xeon).", "r²SCAN+U relaxation (20 atoms, 32 k-points, spin-polarised, 4 steps): 87 s on 4 vCPUs (Intel Xeon).", "r²SCAN+U single point with band energies, 3 runs (40 atoms, spin-polarised): from 44 s (16 k-points, bands at 13 k-points) to 1.9 min (108 k-points, bands at 46 k-points) on 16 vCPUs (Intel Xeon), summing to 4.0 min.", "r²SCAN+U+SOC single point with band energies (40 atoms, 16 k-points, bands at 13 k-points): 8.1 min on 16 vCPUs (Intel Xeon).", "Together these used 4.0 vCPU-hours."]}}